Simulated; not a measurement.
{"formula": "CaZrS3", "space_group": "Pnma", "property": "band gap", "method": {"name": "HSE06, without phonons or spin–orbit coupling, but for the values that name the coupling", "program": "dft", "known_error": "In our tests on 150 semiconductors to which it gave 1 to 4 eV, HSE06 missed the measured gap by 0.3 eV on average, and was up to about 1 eV too narrow in ionic ones."}, "structure": {"cell": {"a": 7.056, "b": 9.623, "c": 6.555}, "sites": [["Ca", "4c", 0.0921, 0.25, 0.4673], ["Zr", "4a", 0, 0, 0], ["S", "4c", 0.4648, 0.25, 0.6252], ["S", "8d", 0.1904, 0.5636, 0.6829]], "relaxed_in": "r²SCAN", "starting_structure": "a calculated one from the Materials Project"}, "values": {"band_gap_eV": 2.03, "gap_type": "direct", "valence_top_at": "Γ", "conduction_bottom_at": "Γ", "least_direct_gap_eV": 2.03, "band_gap_with_spin_orbit_eV": 2.01}, "ground_state": {"method": "r²SCAN", "program": "dft", "energy_above_hull_meV_per_atom": 29, "band_gap_eV": 1.55, "magnetic_order": "none"}, "notes_on_the_results": {"notes": ["The gap with spin–orbit coupling is HSE06's, less the 0.02 eV that the coupling takes from the gap in r²SCAN on this structure."]}, "run_times": {"this_property": ["HSE06 single point with band energies (20 atoms, 24 k-points, bands at 5 k-points): 3.5 min on 16 vCPUs (AMD EPYC).", "r²SCAN+SOC single point with band energies (20 atoms, 24 k-points, with a search for the band edges): 6.0 min on 16 vCPUs (AMD EPYC).", "Together these used 2.5 vCPU-hours.", "Of these, the runs added for a study of the band edges with spin–orbit coupling used 96 vCPU-minutes."]}}